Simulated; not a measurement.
{"formula": "Fe9Co7", "space_group": "Pm-3m", "property": "Bader charges", "method": {"name": "r²SCAN, with Bader's analysis of the density", "program": "our DFT code", "known_error": "In our tests on over 100 crystals, our DFT code's and VASP's mean charges of an element differed by 0.01 e in the median, and by about 0.3 e at most, in perchlorates, where our DFT code's match a calculation with all the electrons."}, "notes": ["Sites are numbered by element in the order of the structure's list, and are given only where an element's atoms differ by 0.05 e or more.", "A Bader charge is not an oxidation state: in a salt it's usually smaller, and in an alloy it also counts how the atoms share the space.", "Our own script averages the atoms' charges, and gives any maximum of the density on a bond between two like atoms of a non-metal or metalloid to those atoms.", "Electrons between the atoms, as in an electride, count as an atom's unless the density has a maximum there.", "The remaining notes are on the crystal's structure and ground state.", "r²SCAN can give a metal moments that are too large, or that the real one lacks, and can choose the wrong order."], "values": {"mean_charges_e": {"Fe": 0.21, "Co": -0.26}, "charges_of_unlike_sites_e": {"Fe1": -0.04, "Fe2": 0.24}, "mean_basin_volumes_Å3": {"Fe": 11.0, "Co": 11.9}}, "structure": {"cell": {"a": 5.677}, "sites": [["Fe", "1a", 0, 0, 0], ["Fe", "8g", 0.2504, 0.2504, 0.2504], ["Co", "1b", 0.5, 0.5, 0.5], ["Co", "3c", 0, 0.5, 0.5], ["Co", "3d", 0.5, 0, 0]], "relaxed_in": "r²SCAN", "starting_structure": "a calculated one from the Materials Project"}, "ground_state": {"method": "r²SCAN", "program": "our DFT code", "energy_above_hull_meV_per_atom": 0, "magnetic_order": "ferromagnetic"}, "run_times": {"this_property": ["Our DFT code, r²SCAN single point with Bader charges (16 atoms, 500 k-points, spin-polarised): 1.7 min on 4 vCPUs (AMD EPYC)."]}}